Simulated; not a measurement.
{"fragment": "I", "formula": "I", "covered_by": "PF3*, 2 in the cell, or 1.7 a nm²", "face": "NiSi₂(111)", "about": "Part of a network of reactions for the thermal atomic layer deposition of NiSi2 on itself. The slab was cut from the crystal at rev-vdW-DF2's lattice (a = 5.437 Å), and is 10.9 Å thick, with its lowest 50% of atoms held and Si outermost. In rev-vdW-DF2 it had the lowest surface energy of 18 endings of 9 low-index faces that aren't polar, each in its smallest cell, at chemical potentials midway between those of the film's equilibria with its two neighbouring solids. In rev-vdW-DF2's tests of this slab with Cl, CO and an adatom, a finer k-mesh than the energies' moved an energy of adsorption by up to 0.02 eV (2.5%), a wider cell (where the site was the same) by 0.009 eV (1.1%), and more held layers by 0.01 eV (1.2%), where the percentages are of those energies' mean size.", "method": "Plane-wave PAW DFT in our DFT code. rev-vdW-DF2 made the structures and vibrations, from starts that learned potentials proposed, and r²SCAN+rVV10, optB88-vdW and RPBE are single points on those structures. optB88-vdW is close kin to rev-vdW-DF2, so their agreement shows little. RPBE has no dispersion, so it binds large fragments too weakly, to the slab and to each other. A star marks what is adsorbed. Energies are electronic, with no zero-point energy unless they say so. PET-MAD ran with D3 dispersion. The slab is Ni36Si72, with its lowest 54 atoms held, in a cell of 1.15 nm² by 27.5 Å, with a dipole correction. Its k-mesh is 2×2 shifted for structures and 3×3 shifted for energies, which are extrapolated from a Gaussian smearing of 0.2 eV. Each energy had a search for lower electronic states. rev-vdW-DF2's also tested for a magnet, and the other methods have spin only where it found one. In a bond or a structure the slab's atoms are marked (s) and the layer's (l), and z is from the slab's highest atom under the layer alone. Atoms count as bonded within 1.22 times the sum of their covalent radii plus 0.1 Å, and hollows of different stacking aren't told apart. Wavenumbers are with the slab held still, so by the reduced mass the stretch of a bond to one of its atoms is too low, by up to about half where that atom is much the lighter. The layer is held still too, so the stretch of a heavy atom's bond to one of its light atoms can be several times too low. The layer's copies are spectators, and whatever the equation names is added to them. Every structure has that same count, which stay whole on the slab but are arranged anew, and its energy is taken against the layer alone, as its own search arranged it, which needn't be the lowest way. What is added can squeeze the spectators into the rest of a small cell, which can cost more than on a wide face at this coverage. Only a metal atom that is added, bare or in a complex, may bond to spectators, and not if one of its ligands is their like. Any other bond to one counts as another species, and so as another step. Whether such a layer would form, or last at a process's temperature, isn't tested here.", "the_layer_alone_in_rev-vdW-DF2": {"copies_by_their_bonds": {"P to 1 Si": 2}}, "known_errors": ["Against 9 binding energies of H, O and small molecules on Ru, Rh and Ir, derived from measurements, the mean absolute error was 0.33 eV (29% of the mean size) in rev-vdW-DF2, 0.49 (43%) in r²SCAN+rVV10, 0.33 (29%) in optB88-vdW and 0.29 (25%) in RPBE. In rev-vdW-DF2, all of them were too strong. RPBE's error is mostly that of NH₃ and two alkanes, which it binds too weakly or not at all. In rev-vdW-DF2, 7 differences between them of over 0.2 eV (0.61 on average) were 25% off, and 100% had the right sign. So rev-vdW-DF2 missed our pass mark (0.2 eV and 25%, with differences under 50% off and 85% right in sign). Trends between faces are barely tested. No measured case had a halogen, a precursor or a large ligand, or was on Mo or a compound.", "That check is of clean faces. Among spectators only two values were checked, water's binding among O on Ru and CO's barrier to burning among O on Rh (with 0.44 of a layer, against the measured 0.5), and the mean absolute error was 0.18 eV (20% of the mean size) in rev-vdW-DF2, 0.33 (37%) in r²SCAN+rVV10, 0.18 (21%) in optB88-vdW and 0.27 (30%) in RPBE. These are too few for a pass.", "A lower arrangement may exist. A fragment that is no step's reactant has seldom had such a start.", "Of 161 random states and tops on covered faces, a search twice as long from another seed found one lower by over 0.1 eV for 29 (18%), by 1.12 eV at most, and only a higher one for 25. It found one for 1 of the 2 that had none.", "In 14 random cases with no spin in the narrower cells, VASP's r²SCAN+rVV10 gave the saddles' heights over their two ends within 0.008 eV of this program's on average (1.0% of their mean size), and 0.04 eV at worst."], "search": "The learned potential PET-MAD relaxed 65 starts, and then 32 changes to the lowest. Another learned potential relaxed the lowest again. DFT relaxed 4 of the proposed structures.", "reaction": "I(g) → I*", "its_energy_eV": {"covered": {"rev-vdW-DF2": -2.62, "r²SCAN+rVV10": -2.68, "optB88-vdW": -2.65, "RPBE": -2.18, "range": "0.50 eV, 20% of their mean size (0.06 eV without RPBE)", "signs": "agree"}, "clean": {"rev-vdW-DF2": -2.51, "r²SCAN+rVV10": -2.59, "optB88-vdW": -2.53, "RPBE": -2.07}}, "rise_from_the_clean_face_eV": {"rev-vdW-DF2": -0.1, "r²SCAN+rVV10": -0.09, "optB88-vdW": -0.12, "RPBE": -0.11, "range": "0.03 eV, 29% of their mean size (0.03 eV without RPBE)", "signs": "agree"}, "in_rev-vdW-DF2": {"bonded": "I to 1 Si", "bonded_on_the_clean_face": "I to 1 Si", "bonds_to_the_slab_Å": {"I1–Si(s)": [2.52]}, "bader_charge_e": -0.45, "work_function_eV": {"the_layer_alone": 4.33, "with_it": 4.52}, "to_the_nearest_spectators_Å": ["I1–F(l) 5.26", "I1–P(l) 6.65"], "structure_Å": "I1 0.00 0.00 2.52; Si(s) 0.01 -0.01 0.00; F(l) 4.54 2.62 2.99; P(l) -5.75 -3.32 2.23"}, "doubts": ["Some of these results are doubtful; see the notes after them."], "notes_on_the_results": {"doubts": ["In rev-vdW-DF2 2 of 4 starts of I* didn't stay as they were. The lowest of those bonded to a spectator, or changed or pushed off one, 0.31 eV below the given state, which may be short-lived."]}, "run_times": ["a search for a fragment's layers with the learned potential PET-MAD (144 atoms): 3,262 s on 16 vCPUs (AMD EPYC).", "anneals by molecular dynamics, and relaxations with a learned potential, and not DFT (116 atoms): 118 s on one shared H100.", "relaxations with a learned potential, and not DFT, 2 runs (116 to 117 atoms): 1 to 2 s each on one shared H100.", "rev-vdW-DF2 relaxation of a slab in our DFT code, 8 runs (116 to 117 atoms): 77 to 790 s each on 16 vCPUs (AMD EPYC, Intel Xeon).", "rev-vdW-DF2 single point on a slab in our DFT code, with a search for lower electronic states, 3 runs (116 to 117 atoms): 38 to 464 s each on 16 vCPUs (AMD EPYC, Intel Xeon).", "a search for a fragment's poses with the learned potential PET-MAD (109 atoms): 81 s on 16 vCPUs (Intel Xeon).", "a search for a fragment's poses among spectators with the learned potential PET-MAD (117 atoms): 379 s on 16 vCPUs (AMD EPYC).", "r²SCAN+rVV10 single point on a slab in our DFT code, with a search for lower electronic states, 2 runs (116 to 117 atoms): 237 to 244 s each on 16 vCPUs (AMD EPYC).", "optB88-vdW single point on a slab in our DFT code, with a search for lower electronic states, 2 runs (116 to 117 atoms): 80 to 121 s each on 16 vCPUs (AMD EPYC, Intel Xeon).", "RPBE single point on a slab in our DFT code, with a search for lower electronic states, 2 runs (116 to 117 atoms): 62 to 91 s each on 16 vCPUs (AMD EPYC, Intel Xeon).", "rev-vdW-DF2 force constants of an adsorbate by finite differences in our DFT code (117 atoms): 146 s on 16 vCPUs (Intel Xeon)."]}